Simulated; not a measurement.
{"formula": "K2Fe2SeS3", "space_group": "P1", "property": "magnetic ground state among collinear orders", "method": {"name": "r²SCAN+rVV10", "program": "dft", "known_error": "On insulators without a U in our tests, it told rightly whether a magnet has a net moment or is an antiferromagnet in 124 of 135, missed measured ordered moments by 0.4 μB on average, and gave an order to 9 of 22 that really have none. Its competing phases and elements may have used any of our builds. Put on one zero, their energies agreed within 0.13 meV per atom in nine of ten, but about one magnetic run in fifty ended in another state."}, "notes": ["The moments are spins alone, and a site's is that within a sphere whose radius is about 0.4 of its atom's shortest bond.", "A label such as Fe1 counts that element's sites, in the structure's order.", "Without a U, the gap in r²SCAN+rVV10 of a compound with moments on an open d shell can be several times too narrow."], "caution": "Some of these results are doubtful; see the notes after them.", "structure": {"cell": {"a": 5.455, "b": 6.65, "c": 6.669, "alpha": 115.98, "beta": 101.68, "gamma": 102.89}, "sites": [["K", "1a", 0, 0, 0], ["K", "1a", 0.5073, 0.2649, 0.7015], ["Fe", "1a", 0.0107, 0.6316, 0.3636], ["Fe", "1a", 0.5161, 0.6381, 0.3548], ["Se", "1a", 0.1538, 0.5516, 0.0332], ["S", "1a", 0.3666, 0.7169, 0.6574], ["S", "1a", 0.6508, 0.3264, 0.2674], ["S", "1a", 0.875, 0.9425, 0.4507]], "relaxed_in": "r²SCAN+rVV10", "starting_structure": "a calculated one from the Materials Project"}, "values": {"magnetic_order": "ferrimagnetic", "kind_of_order_is_decided_in_this_method": true, "net_moment_μB_per_formula_unit": 0.0, "site_moments_μB": {"Fe1": 3.22, "Fe2": -3.22}, "list_of_orders": [{"order": "the ground state's order (spins opposed in all of the Fe1–Fe2 pairs at 2.70 Å, all at 2.76 Å, all at 6.46 Å and all at 6.53 Å)", "energy_meV_per_magnetic_atom": -550}, {"order": "spins opposed in all of the Fe1–Fe2 pairs at 2.70 Å, all at 2.76 Å, none at 6.46 Å and none at 6.53 Å", "energy_meV_per_magnetic_atom": -537}, {"order": "spins opposed in all of the Fe1–Fe2 pairs at 2.70 Å, all at 2.76 Å, none at 6.46 Å and all at 6.53 Å", "energy_meV_per_magnetic_atom": -537}, {"order": "spins opposed in all of the Fe1–Fe2 pairs at 2.70 Å, none at 2.76 Å, all at 6.46 Å and all at 6.53 Å", "energy_meV_per_magnetic_atom": -201}, {"order": "parallel spins", "energy_meV_per_magnetic_atom": 0}]}, "ground_state": {"method": "r²SCAN+rVV10", "program": "dft", "energy_above_hull_meV_per_atom": 1}, "notes_on_the_results": {"notes": ["By their coarse meshes of k-points, the list's energies can be several meV off.", "Its opposed Fe moments are equal, as in an antiferromagnet, and it counts as ferrimagnetic only because no symmetry relates their sites. Spins are opposed in all of the Fe1–Fe2 pairs at 2.70 Å and in all at 2.76 Å.", "This is the lowest state found from 26 collinear starts. The list's distances and energies, per Fe, are from rougher runs with fewer k-points, on one structure close to the final one. With the two compared states relaxed and with the full k-points, this state lies 529 meV per Fe below parallel spins. The list leaves out further states, from −174 up. In the list, the state at 0 is a metal.", "Parallel spins stay a metal, where this order has a gap. They may have missed a filling of the orbitals that would give them one too, so the difference between the two may not be a coupling of the spins."]}}